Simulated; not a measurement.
{"formula": "NdB6", "space_group": "Pm-3m", "property": "relaxed structure and ground state", "method": {"name": "r²SCAN-L", "program": "VASP 6.6.1", "in_general": "The crystal is relaxed with density functional theory in VASP, a plane-wave PAW code, using r²SCAN-L, a meta-GGA functional that takes the density's Laplacian in place of the orbitals' kinetic energy, with spin. DFT starts from a learned potential's guess (PET-MAD or PET-OMat) where that lies near the starting structure, and from the starting structure too where the guess goes far. A few collinear magnetic orders are tried wherever a moment survives, and the relaxation keeps the starting symmetry unless such an order lowers it. All this is at 0 K, for perfectly ordered crystals, without zero-point energy, spin–orbit coupling, a Hubbard U or long-range dispersion forces. VASP gives the energies, forces and stresses, and our own optimiser moves the atoms and the cell, with the stress corrected for the finite cutoff. With moments it converges badly in VASP at these settings. In our tests on 16 small magnets a tenth of its runs failed, and only four crystals had a result after four or more hours on 16 CPUs. Four elements that it doesn't take here converged in it to energies that seem too low by over 0.1 eV per atom, and a compound could do the same.", "caveats": ["Holding 4f in the core can leave false steps in formation energy against La and Lu, which keep it in the valence. We haven't measured them in r²SCAN-L. A frozen 4f shell overstates the lanthanides' contraction. In our r²SCAN tests against measured cells, insulators' volumes were typically 2% too large with Pr or Nd and 1 to 2% too small with Dy to Tm, against 0.5% too large with Y, La or Lu.", "In our tests this functional took one or more elements, which it isn't run on, to energies that seem too low by over 0.1 eV per atom. A compound could do the same.", "Our PAW files hold the 4f electrons of Nd in the core, as those of a trivalent ion, so its 4f moments and levels are left out unless a method treats that shell by name."]}, "notes": ["Nd is calculated as trivalent, with its 4f electrons held in the core, so their moment and levels are left out.", "Holding 4f in the core can leave false steps in formation energy against La and Lu, which keep it in the valence. We haven't measured them in r²SCAN-L. A frozen 4f shell overstates the lanthanides' contraction. In our r²SCAN tests against measured cells, insulators' volumes were typically 2% too large with Pr or Nd and 1 to 2% too small with Dy to Tm, against 0.5% too large with Y, La or Lu."], "values": {"volume_Å3_per_atom": 10.05, "density_g_per_cm3": 4.94, "formation_energy_eV_per_atom": -0.512, "band_gap_eV": 0.0, "magnetic_order_without_4f_moments": "none"}, "structure": {"cell": {"a": 4.128}, "sites": [["Nd", "1a", 0, 0, 0], ["B", "6f", 0.1995, 0.5, 0.5]], "relaxed_in": "r²SCAN-L", "starting_structure": "a measured one from the Crystallography Open Database", "before_relaxation": {"space_group": "Pm-3m", "cell": {"a": 4.128}, "sites": [["Nd", "1a", 0, 0, 0], ["B", "6f", 0.207, 0.5, 0.5]]}}, "measured": ["Measured at an unlisted temperature: a = 4.128 Å (Blum and Bertaut, Acta Crystallographica 7, 81, 1954; COD 2311004). The relaxed volume is the same. In the measured cell, the relaxed fractional coordinates put every atom within 0.04 Å of its measured place."], "notes_on_the_results": {"notes": ["Relaxed NdB₆: space group Pm-3m, 7 atoms in the primitive cell, 10.05 Å³ per atom, 4.94 g/cm³", "Neighbours: Nd has 24 B at 3.03 Å. B has 5 B (1 at 1.65 and 4 at 1.75 Å) and 4 Nd at 3.03 Å.", "Formation energy: −0.512 eV per atom, from double hcp Nd (space group P6_3/mmc) and α-rhombohedral B (space group R-3m).", "Magnetism: no moments survive from a start with parallel spins. Nd's 4f moment is left out, since its 4f electrons are held in the core.", "Band gap (r²SCAN-L): none, so it is a metal. The density of states at the Fermi level, averaged over about 0.1 eV, is 0.11 per eV per atom."]}, "run_times": {"this_calculation": ["VASP, r²SCAN-L single point, 2 runs (7 atoms): 24 s (5×5×5 k-mesh, spin-polarised, light settings) and 42 s (686 k-points) on 4 vCPUs (AMD EPYC).", "The learned potential PET-OMat, finite-difference Hessian to precondition DFT's relaxation (7 atoms): 13 s on 4 vCPUs (AMD EPYC).", "VASP, r²SCAN-L relaxation (7 atoms, 250 k-points, 3 steps): 72 s on 4 vCPUs (AMD EPYC).", "VASP, r²SCAN-L single point with band energies (7 atoms, 686 k-points, bands at 78 k-points): 60 s on 4 vCPUs (AMD EPYC).", "Together these used 14 vCPU-minutes."]}}